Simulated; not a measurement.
{"formula": "Ba5Nb5O14", "space_group": "P2/m", "property": "relaxed structure and formation energy", "method": {"name": "r²SCAN", "program": "dft", "known_error": "On oxides and halides in our tests, it missed measured formation enthalpies by 0.07 eV per atom and volumes by 1% on average. Its competing phases and elements may have used any of our builds. Put on one zero, their energies agreed within 0.13 meV per atom in nine of ten, but about one magnetic run in fifty ended in another state."}, "notes": ["A learned potential took the relaxation's first steps, and DFT finished it. No distortion of lower symmetry was looked for, except any that an order of spins or orbitals brings, so the crystal may be unstable against one.", "The hull is built from a list of measured and predicted phases of these elements, in the same method. Most of those were relaxed by a learned potential and then loosely by DFT, which in a few left the potential's cell as it was.", "In our tests the cohesive energies of 22 transition metals missed by 0.4 eV per atom on average, and a compound carries its elements' errors in proportion.", "The states at the Fermi level are averaged over about 0.1 eV.", "A label such as Ba1 counts that element's sites, in the structure's order.", "The formation energy is relative to bcc Ba, bcc Nb and O₂ molecules.", "Our list of phases has no other structure of this formula, so none was compared.", "The relaxed crystal is itself among the listed phases, one from the Materials Project.", "Without a U, r²SCAN can turn an insulating oxide or halide with moments into a metal.", "r²SCAN can give a metal moments that are too large, or that the real one lacks, and can choose the wrong order."], "caution": "Some of these results are doubtful; see the notes after them.", "structure": {"cell": {"a": 9.163, "b": 4.093, "c": 9.176, "beta": 90.1}, "sites": [["Ba", "1a", 0, 0, 0], ["Ba", "2m", 0.2003, 0, 0.6001], ["Ba", "2m", 0.3993, 0, 0.2006], ["Nb", "1h", 0.5, 0.5, 0.5], ["Nb", "2n", 0.0994, 0.5, 0.3003], ["Nb", "2n", 0.3012, 0.5, 0.9], ["O", "1e", 0.5, 0.5, 0], ["O", "1g", 0.5, 0, 0.5], ["O", "2m", 0.0975, 0, 0.3041], ["O", "2m", 0.3005, 0, 0.8998], ["O", "2n", 0.1006, 0.5, 0.796], ["O", "2n", 0.1992, 0.5, 0.0975], ["O", "2n", 0.2969, 0.5, 0.4028], ["O", "2n", 0.4053, 0.5, 0.7018]], "relaxed_in": "r²SCAN", "before_relaxation": {"source": "a calculated one from the Alexandria database", "space_group": "P2/m", "cell": {"a": 9.276, "b": 4.154, "c": 9.295, "beta": 90.16}, "sites": [["Ba", "1a", 0, 0, 0], ["Ba", "2m", 0.1996, 0, 0.5995], ["Ba", "2m", 0.4008, 0, 0.2002], ["Nb", "1h", 0.5, 0.5, 0.5], ["Nb", "2n", 0.1006, 0.5, 0.298], ["Nb", "2n", 0.3011, 0.5, 0.8993], ["O", "1e", 0.5, 0.5, 0], ["O", "1g", 0.5, 0, 0.5], ["O", "2m", 0.0974, 0, 0.3046], ["O", "2m", 0.3001, 0, 0.8995], ["O", "2n", 0.1002, 0.5, 0.7956], ["O", "2n", 0.1989, 0.5, 0.0978], ["O", "2n", 0.2966, 0.5, 0.4029], ["O", "2n", 0.4054, 0.5, 0.7015]]}}, "values": {"formation_energy_eV_per_atom": -2.97, "energy_above_hull_meV_per_atom": 69, "cohesive_energy_eV_per_atom": 6.39, "band_gap_eV": 0.0, "states_at_fermi_level_per_eV_per_atom": 0.26, "unenhanced_sommerfeld_coefficient_mJ_per_K2_per_mol_of_atoms": 0.62, "density_g_per_cm3": 6.63, "volume_Å3_per_atom": 14.34, "magnetic_order": "ferromagnetic", "kind_of_order_is_decided_in_this_method": false, "net_moment_μB_per_formula_unit": 0.4, "dimensions_of_bonding": 3, "is_polar": false, "nearest_neighbours_Å": {"Nb–O": 2.03, "Ba–O": 2.86}, "neighbours": {"Ba1 and Ba3": "12 O at 2.86 to 2.93 Å [BaO₁₂ cuboctahedron]", "Ba2": "10 O (6 at 2.87, 2 at 2.90 and 2 at 2.93 Å)", "Nb1 and Nb3": "6 O at 2.04 to 2.07 Å [NbO₆ octahedron]", "Nb2": "5 O at 2.03 to 2.07 Å [NbO₅ square pyramid]", "O1, O2, O3, O4, O5, O6, O7 and O8": "2 Nb at 2.03 to 2.07 Å (177 to 180° apart) and 4 Ba at 2.86 to 2.93 Å"}, "shortest_distances_of_other_pairs_Å": {"Ba–Nb": 3.55}, "lowest_mixture_of_other_formulas": [{"formula": "BaNbO3", "space_group": "Pm-3m", "share_of_atoms": 0.729, "formation_energy_eV_per_atom": -3.116, "structure_is_from": "the Materials Project"}, {"formula": "Ba3Nb2O7", "space_group": "I4/mmm", "share_of_atoms": 0.25, "formation_energy_eV_per_atom": -3.067, "structure_is_from": "OQMD"}, {"formula": "Nb", "share_of_atoms": 0.021}], "energy_above_that_mixture_meV_per_atom": 69}, "notes_on_the_results": {"notes": ["Through their 12 O, Ba1 and Ba3 each share faces with 6 Ba and 8 Nb, and corners with 12 Ba. Through its 10 O, Ba2 shares faces with 5 Ba and 4 Nb, edges with 1 Ba and 4 Nb, and corners with 10 Ba. Through their 6 O, Nb1 and Nb3 each share faces with 8 Ba, and corners with 6 Nb (Nb–O–Nb 177 to 180°). Through its 5 O, Nb2 shares faces with 4 Ba, edges with 4 Ba, and corners with 5 Nb (Nb–O–Nb 178 to 179°).", "The magnetic order is undecided, since the lowest states are too close to rank with confidence."]}, "run_times": {"relaxation_and_ground_state": ["The learned potential PET-MAD, first guess at the structure, which DFT may not use (24 atoms): 15 s on 4 vCPUs (Intel Xeon).", "r²SCAN single point, 14 runs: from 8 s (24 atoms, 72 k-points, light settings) to 49 s (24 atoms, 72 k-points, spin-polarised, light settings) on 16 vCPUs (AMD EPYC), summing to 5.1 min.", "r²SCAN relaxation (24 atoms, 108 k-points, spin-polarised, 6 steps): 45 s on 16 vCPUs (AMD EPYC).", "r²SCAN single point with band energies (24 atoms, 252 k-points, bands at 192 k-points, spin-polarised): 1.7 min on 16 vCPUs (AMD EPYC).", "Together these used 2.0 vCPU-hours."]}}